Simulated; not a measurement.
{"formula": "Y2PtSn", "space_group": "P2_1/m", "property": "orbital make-up of the electronic states", "method": {"name": "r²SCAN, with Löwdin's projections of the states", "program": "our DFT code", "known_error": "In our tests on 61 crystals, our DFT code and VASP agreed within 0.05 eV on a centre and 1 point on a share nine times in ten, but another choice of orbitals often changes a share by 10 to 60% of itself, and typically moves a centre by 0.1 eV, or by 0.3 for an early metal's d and 0.7 for a metal's p."}, "notes": ["Our DFT code projects the states on free atoms' orbitals, made orthogonal by Löwdin's method, and our own script averages over energy, so counts and shares are approximate.", "A shell's centre is the mean energy of the middle 80% of its filled states, over all its element's atoms, and its marks are the means around their 10% and 90% points. Its count includes its share of the bonds, so a formally empty shell has one too.", "Energies are from the Fermi level, and states are counted down to −12 eV, or −17 for Y 4d, Sn 5s and Sn 5p. A shell may have gaps between its marks, so its centre is a mean and needn't be a level. Weight in a distant band can pull a mark far out, and the centre too.", "Densities of states are of both spins, and are converged to about 5%, except beside narrow peaks and in dips. Those at the Fermi level are averaged over about 0.1 eV, so beside a steep edge they take in its tail.", "The rest of the states lies in shells that aren't named, such as most elements' outer s, or in no orbital, as between the atoms. Most metals' empty p shells aren't projected on, so their neighbours' counts and shares take in part of that weight.", "The d shell of Y is wide enough to take in part of the neighbours' states, so its weight in the filled states and at the Fermi level can be too high.", "These states are calculated without spin–orbit coupling, which would split Pt 5d and Sn 5p."], "structure": {"cell": {"a": 6.067, "b": 4.352, "c": 8.157, "beta": 111.22}, "sites": [["Y", "2e", 0.205, 0.25, 0.4472], ["Y", "2e", 0.2287, 0.25, 0.9051], ["Pt", "2e", 0.6669, 0.25, 0.2945], ["Sn", "2e", 0.6751, 0.25, 0.7925]], "relaxed_in": "r²SCAN", "starting_structure": "a calculated one from the Alexandria database"}, "values": {"filled_shells": {"Y 4d": {"electrons_per_atom": 1.9, "centre_eV": -2.37, "lower_mark_eV": -5.5, "upper_mark_eV": -0.6}, "Pt 5d": {"electrons_per_atom": 9.0, "centre_eV": -3.51, "lower_mark_eV": -4.1, "upper_mark_eV": -2.5}, "Sn 5s": {"electrons_per_atom": 1.4, "centre_eV": -7.6, "lower_mark_eV": -8.5, "upper_mark_eV": -3.4}, "Sn 5p": {"electrons_per_atom": 3.3, "centre_eV": -2.2, "lower_mark_eV": -4.6, "upper_mark_eV": -0.6}}, "states_at_the_fermi_level_per_eV_per_atom": 0.25, "mean_states_per_eV_per_atom_in_ranges_from_the_fermi_level": {"−1.5 to 0 eV": 0.63, "−0.3 to 0 eV": 0.19, "0 to 0.3 eV": 0.45, "0 to 1.5 eV": 0.73}, "shares_at_the_fermi_level_percent": {"Y 4d": 55, "Sn 5p": 24, "Pt 5d": 8, "Sn 5s": 1, "the rest": 13}, "states_at_the_fermi_level_per_eV_per_atom_of_its_element": {"Y 4d": 0.27, "Pt 5d": 0.076, "Sn 5s": 0.009, "Sn 5p": 0.24}}, "ground_state": {"method": "r²SCAN", "program": "our DFT code", "energy_above_hull_meV_per_atom": 0, "magnetic_order": "none"}, "notes_on_the_results": {"notes": ["Within 1.5 eV of the Fermi level the density of states, per eV and atom and averaged over about 0.1 eV, is highest (1.07) at −0.95 eV. It stays above half of that from −1.78 to −0.53 eV, which reaches beyond those 1.5 eV. Within 1.5 eV of the Fermi level it is lowest (0.19) at −0.15 eV."]}, "run_times": {"this_property": ["Our DFT code, r²SCAN single point with density of states (8 atoms, 280 k-points, 1,620-point k-mesh for the density of states): 35 s on 16 vCPUs (AMD EPYC)."]}}